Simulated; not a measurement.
{"formula": "Cs2NaTiF6", "space_group": "C2/m", "property": "Bader charges", "method": {"name": "r²SCAN+U (U = 1.4 eV on Ti), with Bader's analysis of the density", "program": "our DFT code", "known_error": "In our tests on over 100 crystals, our DFT code's and VASP's mean charges of an element differed by 0.01 e in the median, and by about 0.3 e at most, in perchlorates, where our DFT code's match a calculation with all the electrons."}, "notes": ["A Bader charge is not an oxidation state: in a salt it's usually smaller, and in an alloy it also counts how the atoms share the space.", "Our own script averages the atoms' charges, and gives any maximum of the density on a bond between two like atoms of a non-metal or metalloid to those atoms.", "The remaining notes are on the crystal's structure and ground state.", "In our tests on five chlorides and bromides, the gap in r²SCAN with a U was up to 1.5 eV too narrow. We have tested no fluoride, whose gap may be several eV too narrow.", "r²SCAN+U can choose the wrong magnetic order, or give one to a crystal that really has none.", "A U can give moments to a compound with one d electron that really has none, as it does the metal SrVO₃, and VO₂, whose ions really pair.", "With a U, an order of the d orbitals can distort a crystal far more than it really does."], "caution": "The crystal's structure or ground state is in some doubt; see the notes after the results.", "structure": {"cell": {"a": 10.914, "b": 6.316, "c": 10.804, "beta": 109.77}, "sites": [["Cs", "4i", 0.1311, 0, 0.3817], ["Cs", "4i", 0.2797, 0, 0.8464], ["Na", "4i", 0.406, 0, 0.2096], ["Ti", "2a", 0, 0, 0], ["Ti", "2d", 0, 0.5, 0.5], ["F", "4i", 0.1903, 0, 0.1109], ["F", "4i", 0.3935, 0, 0.6194], ["F", "8j", 0.037, 0.2274, 0.8918], ["F", "8j", 0.1073, 0.28, 0.6159]], "relaxed_in": "r²SCAN+U (U = 1.4 eV on Ti)", "starting_structure": "a calculated one from the Materials Project"}, "values": {"mean_charges_e": {"Cs": 0.92, "Na": 0.9, "Ti": 2.18, "F": -0.82}, "mean_basin_volumes_Å3": {"Cs": 33.1, "Na": 8.0, "Ti": 7.9, "F": 15.5}}, "ground_state": {"method": "r²SCAN+U", "program": "our DFT code", "energy_above_hull_meV_per_atom": 0, "magnetic_order": "ferromagnetic", "kind_of_order_is_decided_in_this_method": false}, "notes_on_the_results": {"notes": ["The remaining notes are on the crystal's structure and ground state.", "The crystal's relaxation began in space group R-3m with 20 atoms in the primitive cell, and didn't keep that symmetry.", "The magnetic order is undecided, since the lowest states are too close to rank with confidence."]}, "run_times": {"this_property": ["Our DFT code, r²SCAN+U single point with Bader charges (20 atoms, 108 k-points, spin-polarised): 34 s on 16 vCPUs (AMD EPYC)."]}}